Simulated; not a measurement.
{"formula": "Fe2Ni8In", "space_group": "C2/m", "property": "electric field gradients and quadrupole couplings", "method": {"name": "r²SCAN", "program": "our DFT code", "known_error": "In our tests on 74 crystals, none a known magnet or with a U, 83 quadrupole couplings lay typically 10% from the measured ones, but small ones can be far off, and in four salts with nearly degenerate d orbitals Fe's Mössbauer splittings were mostly 1.6 to 3 times too large."}, "notes": ["The gradients are for atoms at rest. Vzz is the tensor's principal value of largest size. A coupling is the size of eQVzz/h, for the isotope's tabulated quadrupole moment Q (Stone, IAEA, INDC(NDS)-0833, 2021). A site's number counts its element's sites in the structure's order.", "Spin–orbit coupling is left out, which can move the gradients at and beside In. In our tests it moved some heavy elements' by next to nothing, and Bi's in Bi₂Se₃ by over half.", "The gradient at Ni1, Ni2, Ni3 and Ni4 is less sure than the known error says. In our repeats of gradients over 0.3 × 10²¹ V/m² that passed our other checks, our DFT code's and VASP's sizes differed by over a quarter at 17 of 48 sites of Ni and 12 of 44 of Ir, against 4% of all others.", "The gradients are those of the magnetic state, whose order, uneven filling of the orbitals or slight distortion can give a site a gradient or an asymmetry that the structure's symmetry forbids. Where it makes a site's atoms differ, the largest is given. An NQR line leaves out the hyperfine field of that order, which would split it.", "The remaining notes are on the crystal's structure and ground state.", "r²SCAN puts the magnetic metals Cr, Fe and Co too low in energy beside many of their compounds, so one that has been made can seem unstable, most of all where that element is among its competing phases.", "r²SCAN can give a metal moments that are too large, or that the real one lacks, and can choose the wrong order."], "caution": "Some of these results are doubtful; see the notes after them.", "values": {"sites": {"Fe": {"Vzz_1e21_V_per_m2": -0.41, "asymmetry": 0.11}, "Ni1": {"Vzz_1e21_V_per_m2": -1.1, "asymmetry": 0.05, "isotope": "61Ni", "quadrupole_coupling_size_MHz": 4.33, "highest_NQR_line_MHz": 2.16}, "Ni2": {"Vzz_1e21_V_per_m2": -0.88, "asymmetry": 0.5, "isotope": "61Ni", "quadrupole_coupling_size_MHz": 3.46, "highest_NQR_line_MHz": 1.8}, "Ni3": {"Vzz_1e21_V_per_m2": -2.09, "asymmetry": 0.14, "isotope": "61Ni", "quadrupole_coupling_size_MHz": 8.18, "highest_NQR_line_MHz": 4.1}, "Ni4": {"Vzz_1e21_V_per_m2": -1.36, "asymmetry": 0.58, "isotope": "61Ni", "quadrupole_coupling_size_MHz": 5.31, "highest_NQR_line_MHz": 2.8}, "In": {"Vzz_1e21_V_per_m2": -2.28, "asymmetry": 0.86, "Vzz_axis": "at 13° to its shortest bond (to Ni)", "isotope": "115In", "quadrupole_coupling_size_MHz": 42.6, "highest_NQR_line_MHz": 6.65}}}, "structure": {"cell": {"a": 12.931, "b": 3.583, "c": 5.722, "beta": 106.09}, "sites": [["Fe", "4i", 0.2736, 0, 0.351], ["Ni", "4i", 0.095, 0, 0.469], ["Ni", "4i", 0.1852, 0, 0.9094], ["Ni", "4i", 0.354, 0, 0.7993], ["Ni", "4i", 0.4521, 0, 0.2879], ["In", "2a", 0, 0, 0]], "relaxed_in": "r²SCAN", "starting_structure": "a calculated one from the Alexandria database"}, "ground_state": {"method": "r²SCAN", "program": "our DFT code", "energy_above_hull_meV_per_atom": 85, "magnetic_order": "ferromagnetic"}, "notes_on_the_results": {"notes": ["By Löwdin's projections, In's p orbital along the axis of Vzz holds 0.97 electrons, and the two across it 0.93 each on average. These counts move charge from anions to cations, so they compare only between sites with like neighbours, and to about 0.03 electron. In our tests an imbalance of under 0.2 electron followed the gradient poorly.", "At Fe, Ni1, Ni2, Ni3 and Ni4, a coarser mesh of k-points may change the gradient by up to a quarter, or by 0.04 × 10²¹ V/m² where it is small.", "Where the asymmetry is near 1, Vzz's sign and axis say little."]}, "run_times": {"this_property": ["Our DFT code, r²SCAN single point with electric field gradients, 2 runs (11 atoms, spin-polarised): 2.9 min (800 k-points) and 4.9 min (1,440 k-points) on 16 vCPUs (Intel Xeon).", "Our DFT code, r²SCAN single point (11 atoms, 800 k-points, spin-polarised): 2.3 min on 16 vCPUs (Intel Xeon).", "Together these used 2.7 vCPU-hours."]}}